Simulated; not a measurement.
{"formula": "Ti4C2SbAs", "space_group": "P-6m2", "property": "optical response and colour of a metal", "method": {"name": "r²SCAN", "program": "dft", "known_error": "In our tests on 21 metals, its reflectance near 633 nm missed the measured one by 4 percentage points in the median, but by 19 to 28 in copper, TiN and AuAl₂, and in an earlier test by 38 in VN."}, "notes": ["The spectrum is that of independent particles, without local fields or spin–orbit coupling. The free electrons' damping isn't calculated, but taken as 0.1 eV. The transitions between bands are smeared by 0.1 eV, and their lifetimes, which would smooth peaks and dips, are left out.", "A reflectance is a flat surface's at normal incidence, and the colour is that of its mirror reflection in daylight. They and ε are means over polarisations. The film is free-standing and has that mean ε, and the sunlight is AM1.5G. The sphere is far smaller than the wavelength, and a value for a range is a mean over photon energy. The dip is the lowest clear local minimum from 390 to 750 nm, and its place is only rough.", "The lowest plasmon is taken as the first energy at which ε₁ rises through zero with an ε₂ under 2, or under 5 if that zero is sharp. The strongest peak of energy loss can lie far higher. Over 8 eV ε₁ often grazes zero, so the plasmon can be many eV wide, and another zero could have counted. Its energy hasn't been tested against measurement."], "values": {"unscreened_plasma_energy_of_free_electrons_eV": 3.77, "least_unscreened_plasma_energy_over_polarisations_eV": 2.6, "polarisation_of_plasmon_and_onset": "across c", "lowest_plasmon_eV": 19.86, "interband_onset_eV": null, "reflectance_percent": {"450 nm": 39, "550 nm": 46, "633 nm": 54, "650 nm": 53}, "permittivity_at_633_nm": {"ε1": -1.3, "ε2": 18}, "dip_in_reflectance": {"wavelength_nm": 470, "reflectance_percent": 38}, "interband_ε2": {"0.5 eV": 63, "0.75 eV": 52, "1 eV": 39, "1.25 eV": 34, "1.5 eV": 23, "2 eV": 18, "3 eV": 14, "5 eV": 12}, "plasmonic_quality_−ε1/ε2_at_633_nm": 0.07, "colour_CIELAB": {"L*": 75, "a*": 4, "b*": 9, "C*": 10}, "sunlight_absorbed_by_an_opaque_piece_percent": 44, "daylight_through_a_10_nm_film_percent": 31, "width_of_hyperbolic_range_eV": 0.0, "absorption_of_a_small_sphere_in_water_um2_per_um3": {"400 to 700 nm": 15, "700 to 1350 nm": 5.4}, "mean_interband_ε2_from_800_to_2500_nm": 41}, "structure": {"cell": {"a": 3.219, "c": 12.547}, "sites": [["Ti", "2g", 0, 0, 0.3541], ["Ti", "2h", "1/3", "2/3", 0.1768], ["C", "2i", "2/3", "1/3", 0.2635], ["Sb", "1a", 0, 0, 0], ["As", "1d", "1/3", "2/3", 0.5]], "relaxed_in": "r²SCAN", "starting_structure": "a calculated one from the Open Quantum Materials Database"}, "ground_state": {"method": "r²SCAN", "program": "dft", "energy_above_hull_meV_per_atom": 22, "magnetic_order": "none"}, "notes_on_the_results": {"notes": ["The free electrons' plasma energy is 3.77 eV (4.2 across c and 2.6 along c). The plasmon is given for light polarised across c, where the crystal conducts best. That polarisation's ε₁ first rises through zero at 0.89 eV, but with an ε₂ of 41 that is too damped to count as a plasmon. The lowest zero that is sharp, or has little loss, is the plasmon at 19.86 eV.", "Up to 8 eV, the mean ε₂ of the transitions between bands has a local peak of 17 at 3.3 eV. For light polarised across c, the ε₂ of the transitions between bands is already over 1 at 0.3 eV, the lowest energy that is looked at, so no onset is given. A clear window, in which it stays under 1 just above the plasmon, is looked for only where the plasmon lies under 5 eV.", "At 633 nm, by axis, ε is −3.0 + 19i across c and 2.1 + 17i along c. Depending on the polarisation, it reflects 56% across c and 49% along c, a contrast of 7 points.", "Between 0.5 and 5 eV, a small sphere of it in water absorbs with its most prominent peak at 2.52 eV, where its cross-section for each volume is 19 μm² per μm³ and ε is 0.96 + 11i for the polarisation that absorbs most. By 5 eV that cross-section has risen further, to 43. The sphere's plasmon needs ε₁ near −3.5 and a small ε₂.", "From 3.53 eV to 5.26 eV, ε₁ is negative for one polarisation and positive for another, and that is the widest of several such stretches. But to count as hyperbolic it has to be larger in size than ε₂ in both, and no such range is 0.05 eV wide. Within that stretch it comes nearest at 4.56 eV, where ε is −3.0 + 12i across c and 2.9 + 13i along c."]}, "run_times": {"this_property": ["r²SCAN single point with independent-particle optics (8 atoms, 784 k-points, 100 bands, k·p interpolation between the k-points): 1.7 min on 4 vCPUs (AMD EPYC)."]}}